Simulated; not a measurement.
{"formula": "LaNiZn3", "space_group": "Cmcm", "property": "electric field gradients and quadrupole couplings", "method": {"name": "r²SCAN", "program": "our DFT code", "known_error": "In our tests on 74 crystals, 83 quadrupole couplings of various elements lay typically 10% from the measured ones, and within 25% four times in five, though small ones can be far off."}, "notes": ["The gradients are for atoms at rest. Vzz is the tensor's principal value of largest size. A coupling is the size of eQVzz/h, for the isotope's tabulated quadrupole moment Q (Stone, IAEA, INDC(NDS)-0833, 2021). A site's number counts its element's sites in the structure's order.", "The gradient at Ni is less sure than the known error says. In our repeats of gradients over 0.3 × 10²¹ V/m² that passed our other checks, our DFT code's and VASP's sizes differed by over a quarter at 17 of 48 sites of Ni and 12 of 44 of Ir, against 4% of all others."], "caution": "Some of these results are doubtful; see the notes after them.", "structure": {"cell": {"a": 6.527, "b": 10.015, "c": 5.554}, "sites": [["La", "4c", 0, 0.2404, 0.25], ["Ni", "4c", 0, 0.6453, 0.25], ["Zn", "4c", 0, 0.8886, 0.25], ["Zn", "8e", 0.2861, 0, 0]], "relaxed_in": "r²SCAN", "starting_structure": "a calculated one from the Alexandria database"}, "values": {"sites": {"La": {"Vzz_1e21_V_per_m2": -6.59, "asymmetry": 0.45, "Vzz_axis": "along a", "isotope": "139La", "quadrupole_coupling_size_MHz": 32.8, "highest_NQR_line_MHz": 6.89}, "Ni": {"Vzz_1e21_V_per_m2": 4.09, "asymmetry": 0.23, "isotope": "61Ni", "quadrupole_coupling_size_MHz": 16.0, "highest_NQR_line_MHz": 8.09}, "Zn1": {"Vzz_1e21_V_per_m2": 4.84, "asymmetry": 0.21, "isotope": "67Zn", "quadrupole_coupling_size_MHz": 14.3, "highest_NQR_line_MHz": 4.24}, "Zn2": {"Vzz_1e21_V_per_m2": 3.42, "asymmetry": 0.24, "isotope": "67Zn", "quadrupole_coupling_size_MHz": 10.1, "highest_NQR_line_MHz": 3.0}}}, "ground_state": {"method": "r²SCAN", "program": "our DFT code", "energy_above_hull_meV_per_atom": 50, "magnetic_order": "none"}, "notes_on_the_results": {"notes": ["At Ni, Zn1 and Zn2, a coarser mesh of k-points may change the gradient by up to a quarter, or by 0.04 × 10²¹ V/m² where it is small."]}, "run_times": {"this_property": ["Our DFT code, r²SCAN single point with electric field gradients, 2 runs (10 atoms): 20 s (1,152 k-points) and 28 s (2,160 k-points) on 16 vCPUs (AMD EPYC)."]}}